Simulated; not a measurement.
{"property": "migration barrier, by several methods", "host": "CdTe", "host_structure": "zinc-blende", "defect": "interstitial Hf", "charge": 4, "unpaired_electrons": 0, "definition": "The highest point of the lowest path that was found on which the guest can travel without end in at least one direction, counted from the defect's lowest form (a form is a relaxed local minimum), at a fixed charge and spin. As for diffusion in equilibrium, the path needn't pass through that form, though a guest that starts there has to get out of it first. The guest may take a host atom's site while that atom stays beside it (within 3.3 Å for the lowest form, unless the path has a lower one, and about 4.7 Å on the way, or 0.3 Å more in the larger cell). It leaves out the energy to form the defect, and any trapping at others. That path is r²SCAN's, for travel in all three dimensions. A rough first look in r²SCAN tried the charges +4, +3, +2, +1 and 0. This one was taken as the lowest of those over part of the gap. It needn't be the stable one at a given Fermi level.", "in_every_method": "The structures are r²SCAN's, in fixed supercells on the host's r²SCAN lattice, and the other methods' values are at those. A method shares the doubts of those that it builds on. There is no zero-point, thermal or spin–orbit term, and the two functionals have no added dispersion term. The values are for supercells with no spin polarisation, and a state with opposite moments on two parts of the defect can be lower. A charged cell has a uniform background, and no correction, which would nearly cancel in a barrier.", "check_against_measurements": "Only the two functionals were set against measurements of anything like this defect. The search can miss a lower form or path, which no later method would mend, and a measured barrier can include trapping or be along a harder direction.", "methods": [{"method": "r²SCAN", "program": "dft", "how": "Plane-wave PAW DFT, on the host's r²SCAN lattice, with the supercell fixed and all atoms free. Forms were relaxed from many starts and joined by climbing-image elastic bands, in r²SCAN at 420 eV, in 64 sites with 2×2×2 k-points. The search then went on from its low forms and hops in 128 sites with one mean-value k-point. In all it took 66 relaxations and 42 bands in r²SCAN. r²SCAN's barrier is from single points on the deciding structures, at 520 eV with 2×2×2 k-points. Those runs were made earlier, and aren't among the times below.", "known_error": "It missed 10 loosely measured barriers of interstitials, most in nitrides, by 0.43 eV on average (at worst 1.15 too low).", "barrier_eV": 1.72}, {"method": "HSE06", "program": "dft", "how": "r²SCAN's value, plus the change from r²SCAN to HSE06 in self-consistent single points, in 64 sites at 520 eV with 2×2×2 k-points.", "known_error": "With its own structures it did about as well as r²SCAN on those.", "barrier_eV": 1.87}, {"method": "RPA+ on r²SCAN's orbitals", "program": "dft", "how": "r²SCAN's value, plus the change from r²SCAN to exact exchange with random-phase correlation and a local short-range correction, evaluated once on r²SCAN's orbitals. That is for the whole cell of 64 sites at 500 eV, without the cores' correlation, at the one k-point (½, ½, 0).", "known_error": "It wasn't checked on this sort of defect, and was no nearer than r²SCAN to other guests' measured barriers. Another k-point moved its change by up to 0.24 eV in a test with a small gap, and by 0.03 or less in four others.", "barrier_eV": 1.81, "each_run_with_its_scf": ["90.9 minutes on 60 vCPUs, with 44 GiB", "106.0 minutes on 60 vCPUs, with 44 GiB"]}, {"method": "RPA+ on HSE06's orbitals", "program": "dft", "how": "HSE06's value, plus the change from HSE06 to exact exchange with random-phase correlation and a local short-range correction, evaluated once on HSE06's orbitals. That is for the whole cell of 64 sites at 500 eV, without the cores' correlation, at the one k-point (½, ½, 0).", "known_error": "It wasn't checked on this sort of defect, and was no nearer than r²SCAN to other guests' measured barriers. Other k-points moved its change by up to 0.05 eV in five hops in Si and Ge.", "barrier_eV": 1.85, "each_run_with_its_scf": ["91.7 minutes on 60 vCPUs, with 52 GiB", "108.5 minutes on 60 vCPUs, with 52 GiB"]}, {"method": "CCSD(T) embedded in RPA+", "program": "dft", "how": "The value in RPA+ on HSE06's orbitals, plus the change when coupled cluster with singles, doubles and perturbative triples replaces it for a region around the defect, in the same cell and at the same k-point. It keeps about 8 to 11 virtual natural orbitals for each occupied one, with an MP2 correction for more. The rest of the crystal stays in RPA+.", "known_error": "It wasn't checked on this sort of defect, and was no nearer than r²SCAN to other guests' measured barriers. A larger region or more virtual orbitals moved it by up to 0.03 eV in five simple closed-shell hops.", "why_null": "It wasn't run, since a region of whole shells, with all the nearest neighbours of the atoms that change, would have over about 48 occupied orbitals, the limit that was set for these machines' memory.", "barrier_eV": null}], "structures": {"about": "r²SCAN's places in the smaller cell, in Å, of the atoms near the change, at the minimum and then at the saddle, where like atoms are paired by nearness. The saddle needn't lie beside the minimum, so the arrows needn't show a single hop, and an atom's periodic image may be nearer to the guest than the place that is shown.", "unit_cell_ang": [[6.557, 0.0, 0.0], [0.0, 6.557, 0.0], [0.0, 0.0, 6.557]], "supercell_ang": [[0.0, 0.0, 13.115], [13.115, 0.0, 0.0], [0.0, 13.115, 0.0]], "atoms": ["Hf 0.00 0.00 0.00 → -0.84 0.84 2.43", "Cd 0.00 0.00 3.53 → -0.03 0.03 6.51", "Te -1.59 -1.59 1.59 → -1.62 -1.66 1.68", "Te 1.59 1.59 1.59 → 1.66 1.62 1.69", "Te 1.59 -1.59 -1.59 → 1.66 -1.67 -1.67", "Te -1.59 1.59 -1.59 → -1.62 1.62 -1.50", "Te -1.68 1.68 4.94 → -1.73 1.73 4.89", "Te 1.68 -1.68 4.94 → 1.40 -1.40 4.55", "Te -1.68 -1.68 8.18 → -1.61 -1.67 8.20", "Te 1.68 1.67 8.18 → 1.67 1.61 8.20"]}, "run_times": ["r²SCAN single point, in the DFT code, 2 runs (65 atoms): 66 to 81 s each on 16 vCPUs (AMD EPYC).", "HSE06 single point, in the DFT code, 2 runs (65 atoms): 370 to 720 s each on 16 vCPUs (AMD EPYC, Intel Xeon).", "RPA+ single point on r²SCAN's orbitals, in the DFT code, 2 runs (65 atoms): 5,456 to 6,365 s each on 60 vCPUs (Intel Xeon).", "RPA+ single point on HSE06's orbitals, in the DFT code, 2 runs (65 atoms): 5,502 to 6,515 s each on 60 vCPUs (Intel Xeon)."]}